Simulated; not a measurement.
{"material": "amorphous Si₈₉B₁₁ oxynitride with 87% N", "family": "silicate glasses and oxynitrides", "design": {"base": "Si", "second": "B", "second_percent": 11, "third": null, "third_percent": 0, "fourth": null, "fourth_percent": 0, "nitrogen": 87}, "nominal_atomic_percent": {"B": 4.67, "N": 50.06, "O": 7.48, "Si": 37.79}, "method": "The learned potential PET-MAD-S 1.6 cooled 6 melts of about 99 atoms (starting temperature 3800 to 4400 K) at 110 to 120 K/ps, with its pressure corrected to DFT's, to 45% of their starting temperature, and then to 300 K in a few ps. r²SCAN+rVV10 then relaxed each glass's atoms and volume at 0 K. Springs kept the hot anions from pairing. So fast a quench leaves more disorder than a real glass has, and the composition may really crystallise or unmix. VASP then calculated the cells in r²SCAN+rVV10 at one k-point, without spin. A cell counts as relaxed if no force is over 0.15 eV/Å. A learned potential proposes how the ions follow a strain or a field, and directions in which it slides are pinned. That can leave one cell's modulus a fifth too high. The moduli are Voigt's averages, an upper bound. Neighbours are counted within 1.32 times the cation's usual distance to its three nearest anions, and their means are over the cations. The mean bond length averages each kind of bond's median. The formation energy is from the elements' crystals and molecules, whose runs had their own cutoff and k-meshes, with no correction. The electrons' responses are plain r²SCAN's. The spectrum is of independent electrons on a finer mesh, with the empty bands raised by HSE06's shift. Tauc's line is fitted where α is 30,000 to 200,000 per cm, and no gap is given where it ends well below the cells' lowest transitions. The index is at 633 nm, from ε∞ in a finite field, with that spectrum's dispersion.", "check_against_measurements": {"summary": "Against measurements on dense films and bulk glasses of oxides and oxynitrides, this method's mean error, and its root-mean-square error in a change, were: density 1% low and 5% (45 cases); Young's modulus 18% low and 21% (29 cases); index 1% high and 3% (34 cases); dielectric constant κ 3% low and 37% (76 cases); Tauc gap 13% low and 23% (31 cases, and 1 with no value). Over amorphous materials of all sorts, they were 1% high and 2% for 50 bond lengths, and 1% high and 13% for 53 coordination numbers. No formation energy or thermal conductivity was compared.", "properties": {"density": {"bar": "met", "least_change_taken_as_resolved": "12%"}, "Young's modulus": {"bar": "missed, with an error in a change of 21% (23% among films), against a bar of 11% and 64% for predicting no change", "least_change_taken_as_resolved": "26%"}, "refractive index": {"bar": "missed, with an error in a change of 4.1% among films, against a bar of 3.5% and 19% for predicting no change", "least_change_taken_as_resolved": "7%"}, "dielectric constant κ": {"bar": "missed, with an error in a change of 37% (45% among films), against a bar of 15% and 90% for predicting no change", "least_change_taken_as_resolved": "57%"}, "Tauc gap": {"bar": "missed, with an error in a change of 23%, against a bar of 9% and 39% for predicting no change", "least_change_taken_as_resolved": "26%"}, "mean bond length": {"bar": "missed, with an error in a change of 2.7% among films, against a bar of 2% and 22% for predicting no change", "least_change_taken_as_resolved": "4%"}, "mean coordination number": {"bar": "missed, with an error in a change of 13% (15% among films), against a bar of 10% and 69% for predicting no change", "least_change_taken_as_resolved": "17%"}}}, "density_g_per_cm3": {"mean": 2.894, "standard_error": 0.037, "cells": 6}, "youngs_modulus_gpa": {"mean": 224.855, "standard_error": 7.721, "cells": 6}, "refractive_index": {"mean": 1.943, "standard_error": 0.005, "cells": 4}, "static_dielectric_constant": {"mean": 7.378, "standard_error": 0.076, "cells": 4}, "tauc_gap_ev": {"mean": 4.606, "standard_error": 0.19, "cells": 4}, "mean_coordination": {"mean": 3.905, "standard_error": 0.013, "cells": 6}, "mean_bond_length_angstrom": {"mean": 1.706, "standard_error": 0.002, "cells": 6}, "formation_energy_ev_per_atom": {"mean": -1.25, "standard_error": 0.019, "cells": 6}, "reuss_lower_bound_on_youngs_modulus_gpa": 215.691, "neighbours": {"B": {"N": {"number": 2.893, "median_distance_angstrom": 1.458}, "O": {"number": 0.143, "median_distance_angstrom": 1.372}}, "N": {"B": {"number": 0.272, "median_distance_angstrom": 1.458}, "Si": {"number": 2.735, "median_distance_angstrom": 1.74}}, "O": {"B": {"number": 0.089, "median_distance_angstrom": 1.372}, "Si": {"number": 1.956, "median_distance_angstrom": 1.638}}, "Si": {"N": {"number": 3.622, "median_distance_angstrom": 1.74}, "O": {"number": 0.391, "median_distance_angstrom": 1.638}}}, "spectrum": {"note": "Near and below the gap it includes the defect states that so fast a quench leaves.", "photon_energy_ev": [3.6, 4.1, 4.6, 5.1, 5.6, 6.1, 6.6, 7.1, 7.6], "epsilon_2": [0.0, 0.014, 0.037, 0.179, 0.36, 0.752, 1.262, 1.842, 2.4]}, "notes_on_the_results": {"remarks": ["HSE06's highest filled and lowest empty levels at Γ, which may be a defect's, lie 4.14, 4.37, 4.29, 4.16 eV apart in the cells. It puts the six levels on each side of the gap 0.91 eV further apart, on average, than r²SCAN does.", "Tauc's line is fitted to the cells' mean r²SCAN spectrum of independent electrons, raised by that much, where α is 30,000 to 200,000 cm⁻¹. α first reaches 10,000 cm⁻¹ at 4.90 eV and 100,000 cm⁻¹ at 6.10 eV.", "The cells' own indices are 1.950, 1.952, 1.939, 1.932, and those cells' mean density is 2.841 g/cm³."]}, "run_times": ["melt and quench on the learned potential PET-MAD-S 1.6 (with VASP's single points, to correct its pressure), 6 runs (97 to 101 atoms): 4,628 to 10,215 s each on 4 vCPUs (AMD EPYC, Intel Xeon).", "r²SCAN+rVV10 relaxation in VASP, 6 runs (97 to 101 atoms): 220 to 420 s each on 16 vCPUs (AMD EPYC, Intel Xeon).", "r²SCAN response to a field in VASP, 4 runs (97 to 101 atoms): 523 to 797 s each on 16 vCPUs (AMD EPYC, Intel Xeon).", "r²SCAN+rVV10 force constants in VASP, 4 runs (97 to 101 atoms): 372 to 592 s each on 16 vCPUs (AMD EPYC, Intel Xeon).", "r²SCAN+rVV10 elastic constants in VASP, 6 runs (97 to 101 atoms): 273 to 778 s each on 16 vCPUs (AMD EPYC, Intel Xeon).", "HSE06 levels in VASP, 4 runs (97 to 101 atoms): 113 to 167 s each on 16 vCPUs (AMD EPYC, Intel Xeon).", "r²SCAN optical spectrum in VASP, 4 runs (97 to 101 atoms): 277 to 470 s each on 16 vCPUs (AMD EPYC, Intel Xeon)."]}